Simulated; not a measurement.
{"formula": "Pu2RuPb", "space_group": "P4/mmm", "property": "electric field gradients and quadrupole couplings", "method": {"name": "r²SCAN", "program": "dft", "known_error": "In our tests on 74 crystals, none a known magnet or with a U, 83 quadrupole couplings lay typically 10% from the measured ones, but small ones can be far off, and in four salts with nearly degenerate d orbitals Fe's Mössbauer splittings were mostly 1.6 to 3 times too large."}, "notes": ["The gradients are for atoms at rest. Vzz is the tensor's principal value of largest size. A coupling is the size of eQVzz/h, for the isotope's tabulated quadrupole moment Q (Stone, IAEA, INDC(NDS)-0833, 2021).", "Spin–orbit coupling is left out, which can move the gradients at and beside Pu and Pb. In our tests it moved some heavy elements' by next to nothing, and Bi's in Bi₂Se₃ by over half.", "We haven't compared a gradient at Pb with measurement, so the known error doesn't cover it.", "The gradients are those of the magnetic state, whose order, uneven filling of the orbitals or slight distortion can give a site a gradient or an asymmetry that the structure's symmetry forbids. Where it makes a site's atoms differ, the largest is given. An NQR line leaves out the hyperfine field of that order, which would split it.", "The remaining notes are on the crystal's structure and ground state.", "A partly filled 5f shell has several states in r²SCAN, and a calculation can end in one that is up to 0.1 eV per atom above the lowest, with another gap and another ranking of the magnetic orders. In our tests, r²SCAN's volumes for metals with moments on plutonium ran from 6% too small to 10% too large.", "The ground state's moments on plutonium are the spins alone, without the orbital moments that spin–orbit coupling brings. The real moments on plutonium, and their order, may be quite different, and in many such metals they vanish.", "DFT can miss strong correlation in the 5f bands of plutonium, so the real states at the Fermi level may be quite different.", "r²SCAN can give a metal moments that are too large, or that the real one lacks, and can choose the wrong order."], "caution": "Some of these results are doubtful; see the notes after them.", "values": {"sites": {"Pu": {"Vzz_1e21_V_per_m2": null}, "Ru": {"Vzz_1e21_V_per_m2": 5.08, "asymmetry": 0.81, "Vzz_axis": "along c", "isotope": "101Ru", "quadrupole_coupling_size_MHz": 56.5, "highest_NQR_line_MHz": 15.4}, "Pb": {"Vzz_1e21_V_per_m2": -46.4, "asymmetry": 0.06}}}, "structure": {"cell": {"a": 3.318, "c": 8.736}, "sites": [["Pu", "2g", 0, 0, 0.2011], ["Ru", "1c", 0.5, 0.5, 0], ["Pb", "1d", 0.5, 0.5, 0.5]], "relaxed_in": "r²SCAN", "starting_structure": "a calculated one from the Open Quantum Materials Database"}, "ground_state": {"method": "r²SCAN", "program": "dft", "energy_above_hull_meV_per_atom": 46, "magnetic_order": "antiferromagnetic"}, "notes_on_the_results": {"notes": ["In 10²¹ V/m², Vzz comes out as −17.6 (asymmetry 0.17) at Pu. That isn't given as a value, since the f shell may be partly filled, and this calculation can't be relied on for which of its orbitals are filled.", "By Löwdin's projections, Ru's d orbitals hold 7.27 electrons, and dxy + dx²−y² − (dxz + dyz)/2 − dz² is −0.05, with z along the axis of Vzz. These counts move charge from anions to cations, so they compare only between sites with like neighbours, and to about 0.03 electron. A positive imbalance makes Vzz more positive, but uneven p orbitals, which aren't counted, often outweigh it.", "At Pb, a coarser mesh of k-points may change the gradient by up to a quarter, or by 0.04 × 10²¹ V/m² where it is small.", "Where the asymmetry is near 1, Vzz's sign and axis say little.", "The remaining notes are on the crystal's structure and ground state.", "In its magnetic order, a distortion strains the crystal by up to 1.4%, which is averaged out in the structure that is given."]}, "run_times": {"this_property": ["r²SCAN single point with electric field gradients, 2 runs (8 atoms, spin-polarised): 37 s (960 k-points) and 75 s (2,052 k-points) on 16 vCPUs (AMD EPYC).", "r²SCAN single point (8 atoms, 1,152 k-points, spin-polarised): 52 s on 16 vCPUs (AMD EPYC).", "Together these used 44 vCPU-minutes."]}}